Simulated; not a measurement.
{"formula": "K3Co2F7", "space_group": "C2", "property": "surface energy and band edges", "of": {"face": "(1 0 0)", "termination": "F, with K at 0.17 Å beneath it as cut"}, "method": {"name": "r²SCAN+U (U = 2.3 eV on Co) on a slab, with HSE06 for the band edges that are marked so", "program": "dft", "known_error": "Magnets with a gap are untested, and on ten faces of other crystals ionisation energies were on average 0.8 eV too low in r²SCAN and 0.4 eV off in HSE06, and up to 1.7 and 1.1 too low. No slab in those tests had a U."}, "notes": ["The slab was started in the crystal's magnetic order, and no other was tried at the face.", "The moments are sizes, for each element's outermost atoms, however deep those lie. Each is within a sphere whose radius is about 0.4 of its atom's shortest bond, so a change in that bond at the face changes the value by that alone.", "The cut breaks 12.1 K–F (2.61 Å) bonds per nm², for the two new faces together.", "In the slab's middle, the orbitals that have a U started from the crystal's own filling. Near its faces they went on from a thinner slab's, which had started from that too. The free atoms were slightly shaken. The outer ions' other fillings weren't searched, and one may lie lower.", "The slab is bare and stoichiometric. A learned potential (PET-OMat) chose its cut and starting positions, from which r²SCAN+U relaxed it, with its middle held. A reconstruction may have been missed.", "The remaining notes are on the crystal's structure and ground state.", "In our tests on five chlorides and bromides, the gap in r²SCAN with a U was up to 1.5 eV too narrow. We have tested no fluoride, whose gap may be several eV too narrow.", "r²SCAN+U can choose the wrong magnetic order, or give one to a crystal that really has none.", "With a U, an order of the d orbitals can distort a crystal far more than it really does."], "caution": "Some of these results are doubtful; see the notes after them.", "structure": {"cell": {"a": 21.519, "b": 4.065, "c": 4.065, "beta": 100.87}, "sites": [["K", "2a", 0, 0, 0], ["K", "4c", 0.1844, 0.0068, 0.1819], ["Co", "4c", 0.0967, 0.5039, 0.5972], ["F", "2b", 0, 0.5075, 0.5], ["F", "4c", 0.0951, 0.0037, 0.5958], ["F", "4c", 0.0951, 0.5034, 0.096], ["F", "4c", 0.1923, 0.5004, 0.6957]], "relaxed_in": "r²SCAN+U (U = 2.3 eV on Co)", "starting_structure": "a calculated one from the Materials Project", "slab": {"atoms": 48, "thickness_A": 21.1, "surface_cell": {"a": 5.75, "b": 5.75, "gamma": 90.0}}}, "values": {"surface_energy_J_per_m2": 0.23, "ionisation_energy_eV": 4.73, "electron_affinity_eV": 0.82, "ionisation_energy_hse06_eV": 5.24, "electron_affinity_hse06_eV": 0.14, "gap_at_face_eV": 3.91, "tensile_surface_stress_averaged_over_directions_N_per_m": 0.3, "outer_atoms_move_out_from_slab_middle_A": {"F": -0.01}, "moment_within_spheres_of_topmost_atoms_μB": {"Co": 2.61}, "their_moment_within_spheres_in_the_crystal_μB": {"Co": 2.62}}, "ground_state": {"method": "r²SCAN+U", "program": "dft", "energy_above_hull_meV_per_atom": 0, "magnetic_order": "antiferromagnetic"}, "notes_on_the_results": {"notes": ["In HSE06 the crystal and the slab may have their open shells in different states, so its band edges are less sure.", "The remaining notes are on the crystal's structure and ground state.", "The crystal's structure is within 0.1 Å of space group I4/mmm.", "The crystal's relaxation began in space group I4/mmm with 12 atoms in the primitive cell, and didn't keep that symmetry."]}, "run_times": {"this_property": ["The learned potential PET-OMat, first guess at the structure, which DFT may not use (24 atoms): 8 s on 4 vCPUs (AMD EPYC).", "The learned potential PET-OMat, screening and relaxations of candidate slabs, 5 runs: from 7 s (at most 96 atoms) to 7.0 min (at most 96 atoms, 9 faces) on 16 vCPUs (AMD EPYC), summing to 17 min.", "r²SCAN+U relaxation in a fixed cell, 9 runs (spin-polarised): from 32 s (24 atoms, 9 k-points, cell with vacuum, 5 steps) to 9.8 min (72 atoms, 6 k-points, cell with vacuum, 7 steps) on 16 vCPUs (AMD EPYC), summing to 34 min.", "r²SCAN+U single point, 12 runs (spin-polarised): from 16 s (24 atoms, 9 k-points, cell with vacuum) to 6.7 min (216 atoms, 3 k-points, cell with vacuum) on 16 vCPUs (AMD EPYC), summing to 19 min.", "r²SCAN+U single point with band energies, 4 runs (spin-polarised): from 13 s (24 atoms, 24 k-points, bands at 1 k-point) to 17 min (216 atoms, 3 k-points, bands at 11 k-points, cell with vacuum) on 16 vCPUs (AMD EPYC), summing to 25 min.", "HSE06 single point with band energies (24 atoms, 24 k-points, bands at 5 k-points, spin-polarised): 2.1 min on 16 vCPUs (AMD EPYC).", "HSE06 single point (24 atoms, 9 k-points, spin-polarised, cell with vacuum): 26 min on 16 vCPUs (AMD EPYC).", "HSE06 single point (72 atoms, 3 k-points, spin-polarised, cell with vacuum): 72 min on 32 vCPUs (AMD EPYC).", "HSE06 single point, out of memory (144 atoms, 2 k-points, spin-polarised, cell with vacuum): 16 s on 16 vCPUs (AMD EPYC).", "Together these used 71 vCPU-hours.", "These runs were for 3 cuts of its faces together."]}}